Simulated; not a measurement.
{"material": "amorphous Hf₀.₇B₀.₃O₁.₅₉N₀.₁₈ on 4H-SiC", "family": "amorphous insulators on GaN and silicon carbide", "design": {"channel": "4H-SiC", "host": "Hf", "guest": "B", "share": 0.3, "nitrogen": 0.1}, "what": "one periodic stack of amorphous Hf₀.₇B₀.₃O₁.₅₉N₀.₁₈ and 4H-SiC(0001), with two interfaces", "formula": "Hf26B11C120H24N7O70Si120", "method": "Quenched from the melt with the learned potential PET-MAD, and partly relaxed in r²SCAN with the channel's inner planes held. The barriers use this stack's line-up, HSE06 edges for the channel, and dielectric-dependent PBE0 edges for the vibrating glass. The channel is two mirrored halves, whose backs are capped with hydrogen and face each other across a gap.", "check_against_measurements": {"summary": "Barriers for holes were compared with 18 photoemission values from three groups, mostly of simple oxides on GaN. A change of insulator within one group's values was 0.63 eV off, against 1.03 eV for predicting no change, but among the metal oxides alone it was hardly better than predicting no change. Barriers for electrons failed the same check (1.6 eV off, no better than no change), and oxynitrides, the interface's own dipole and the other properties are unchecked.", "properties": {"barrier for holes": {"bar": "missed, with an error in a change of 0.63 eV, where 0.5 was allowed and predicting no change gives 1.03", "least_change_taken_as_resolved": "0.65 eV"}}, "failed": {"barrier for electrons": "an error in a change of 1.63 eV, against a bar of 0.50 and 1.60 for predicting no change"}}, "known_limit": "Against 12 measured cases on GaN and SiC, ten of this method's conduction edges were within about 0.8 eV, as often high as low. MgO's was about 3 eV too low, and that of an oxide of Al and Ti 1.5 eV too high. So a change in the barrier for electrons between insulators was no better than predicting none.", "caveats": ["By our own rule, a cell is partly crystallised if its cations' strongest Bragg peak is over half a perfect crystal's. Glassy ones have 0.15 to 0.4 of it, and some lie between.", "The hybrid's gaps of these glasses can miss those of real films by about 2 eV either way. Silica's is 9.9 eV against a measured 8.9 (Afanas'ev and Stesmans, 2000), and MgO's barriers on GaN are 2.3 eV for holes and 0.1 for electrons, against a measured 1.2 and 2.8 (Supardan and colleagues, 2019)."], "against_photoemission": "This very pair wasn't compared. In the check's HfO₂ on 4H-SiC, the insulator's conduction edge over the channel's valence edge is 0.23 eV above one group's measured value, and the barrier for holes is 0.57 eV above one group's measured value. Nitrogen moves the valence edge, and this design may miss by another amount.", "quench_ps": 13.8, "partly_crystallised": false, "strongest_bragg_peak_of_the_cations": 0.169, "barriers_ev": {"electrons": 0.544, "holes": 2.029}, "r2scan_gap_at_one_k_point_ev": 2.77, "largest_force_left_ev_angstrom": 0.055, "structure_from_learned_potential": {"lattice_angstrom": [[9.228, 5.328, 0.0], [-9.228, 5.328, 0.0], [0.0, 0.0, 44.155]], "sites_fractional": [["Si", 0.9966, 0.4993, 0.6216], ["Si", 0.1651, 0.8325, 0.6188], ["Si", 0.0038, 0.0031, 0.6211], ["Si", 0.167, 0.3382, 0.6189], ["Si", 0.3303, 0.6665, 0.6208], ["Si", 0.3314, 0.1686, 0.6204], ["Si", 0.4954, 0.4995, 0.6209], ["Si", 0.6662, 0.8349, 0.6211], ["Si", 0.4997, 0.0025, 0.6213], ["Si", 0.6652, 0.3374, 0.6191], ["Si", 0.8338, 0.67, 0.6226], ["Si", 0.8322, 0.1705, 0.621], ["C", 0.1637, 0.6643, 0.6065], ["C", 0.3335, 0.0025, 0.6064], ["C", 0.1664, 0.1693, 0.606], ["C", 0.3331, 0.5032, 0.6053], ["C", 0.4986, 0.8349, 0.607], ["C", 0.4969, 0.3342, 0.6063], ["C", 0.6658, 0.6669, 0.6075], ["C", 0.8347, 0.003, 0.6078], ["C", 0.6662, 0.1685, 0.6065], ["C", 0.8343, 0.5045, 0.6067], ["C", 0.9982, 0.8352, 0.6064], ["C", 0.9976, 0.3347, 0.6063], ["Si", 0.1659, 0.6655, 0.5637], ["Si", 0.3338, 0.0008, 0.5636], ["Si", 0.1666, 0.1668, 0.5635], ["Si", 0.3336, 0.5008, 0.5633], ["Si", 0.4996, 0.8334, 0.564], ["Si", 0.499, 0.3335, 0.5636], ["Si", 0.6665, 0.6665, 0.5642], ["Si", 0.8337, 0.0006, 0.5642], ["Si", 0.6666, 0.1666, 0.5637], ["Si", 0.8341, 0.5015, 0.5639], ["Si", 0.999, 0.8334, 0.5637], ["Si", 0.9993, 0.3336, 0.5636], ["C", 0.1667, 0.5, 0.5495], ["C", 0.3333, 0.8333, 0.5495], ["C", 0.1667, 1.0, 0.5495], ["C", 0.3333, 0.3333, 0.5495], ["C", 0.5, 0.6667, 0.5495], ["C", 0.5, 0.1667, 0.5495], ["C", 0.6667, 0.5, 0.5495], ["C", 0.8333, 0.8333, 0.5495], ["C", 0.6667, 1.0, 0.5495], ["C", 0.8333, 0.3333, 0.5495], ["C", 0.0, 0.6667, 0.5495], ["C", 0.0, 0.1667, 0.5495], ["Si", 0.1667, 0.5, 0.5066], ["Si", 0.3333, 0.8333, 0.5066], ["Si", 0.1667, 1.0, 0.5066], ["Si", 0.3333, 0.3333, 0.5066], ["Si", 0.5, 0.6667, 0.5066], ["Si", 0.5, 0.1667, 0.5066], ["Si", 0.6667, 0.5, 0.5066], ["Si", 0.8333, 0.8333, 0.5066], ["Si", 0.6667, 1.0, 0.5066], ["Si", 0.8333, 0.3333, 0.5066], ["Si", 0.0, 0.6667, 0.5066], ["Si", 0.0, 0.1667, 0.5066], ["C", 0.1667, 0.6667, 0.4923], ["C", 0.3333, 0.0, 0.4923], ["C", 0.1667, 0.1667, 0.4923], ["C", 0.3333, 0.5, 0.4923], ["C", 0.5, 0.8333, 0.4923], ["C", 0.5, 0.3333, 0.4923], ["C", 0.6667, 0.6667, 0.4923], ["C", 0.8333, 0.0, 0.4923], ["C", 0.6667, 0.1667, 0.4923], ["C", 0.8333, 0.5, 0.4923], ["C", 0.0, 0.8333, 0.4923], ["C", 0.0, 0.3333, 0.4923], ["Si", 0.1667, 0.6667, 0.4496], ["Si", 0.3333, 0.0, 0.4496], ["Si", 0.1667, 0.1667, 0.4496], ["Si", 0.3333, 0.5, 0.4496], ["Si", 0.5, 0.8333, 0.4496], ["Si", 0.5, 0.3333, 0.4496], ["Si", 0.6667, 0.6667, 0.4496], ["Si", 0.8333, 0.0, 0.4496], ["Si", 0.6667, 0.1667, 0.4496], ["Si", 0.8333, 0.5, 0.4496], ["Si", 0.0, 0.8333, 0.4496], ["Si", 0.0, 0.3333, 0.4496], ["C", 1.0, 0.5, 0.4354], ["C", 0.1667, 0.8333, 0.4354], ["C", 0.0, 0.0, 0.4354], ["C", 0.1667, 0.3333, 0.4354], ["C", 0.3333, 0.6667, 0.4354], ["C", 0.3333, 0.1667, 0.4354], ["C", 0.5, 0.5, 0.4354], ["C", 0.6667, 0.8333, 0.4354], ["C", 0.5, 1.0, 0.4354], ["C", 0.6667, 0.3333, 0.4354], ["C", 0.8333, 0.6667, 0.4354], ["C", 0.8333, 0.1667, 0.4354], ["Si", 1.0, 0.5, 0.3925], ["Si", 0.1667, 0.8333, 0.3925], ["Si", 0.0, 0.0, 0.3925], ["Si", 0.1667, 0.3333, 0.3925], ["Si", 0.3333, 0.6667, 0.3925], ["Si", 0.3333, 0.1667, 0.3925], ["Si", 0.5, 0.5, 0.3925], ["Si", 0.6667, 0.8333, 0.3925], ["Si", 0.5, 1.0, 0.3925], ["Si", 0.6667, 0.3333, 0.3925], ["Si", 0.8333, 0.6667, 0.3925], ["Si", 0.8333, 0.1667, 0.3925], ["C", 0.1667, 0.6667, 0.3783], ["C", 0.3333, 0.0, 0.3783], ["C", 0.1667, 0.1667, 0.3783], ["C", 0.3333, 0.5, 0.3783], ["C", 0.5, 0.8333, 0.3783], ["C", 0.5, 0.3333, 0.3783], ["C", 0.6667, 0.6667, 0.3783], ["C", 0.8333, 0.0, 0.3783], ["C", 0.6667, 0.1667, 0.3783], ["C", 0.8333, 0.5, 0.3783], ["C", 0.0, 0.8333, 0.3783], ["C", 0.0, 0.3333, 0.3783], ["H", 0.1667, 0.6667, 0.354], ["H", 0.3333, 0.0, 0.354], ["H", 0.1667, 0.1667, 0.354], ["H", 0.3333, 0.5, 0.354], ["H", 0.5, 0.8333, 0.354], ["H", 0.5, 0.3333, 0.354], ["H", 0.6667, 0.6667, 0.354], ["H", 0.8333, 0.0, 0.354], ["H", 0.6667, 0.1667, 0.354], ["H", 0.8333, 0.5, 0.354], ["H", 0.0, 0.8333, 0.354], ["H", 0.0, 0.3333, 0.354], ["Si", 0.9973, 0.5012, 0.9999], ["Si", 0.1674, 0.8361, 0.0002], ["Si", 0.9993, 0.0026, 0.9993], ["Si", 0.164, 0.333, 0.0002], ["Si", 0.3324, 0.6651, 0.0006], ["Si", 0.3302, 0.1698, 0.9996], ["Si", 0.4978, 0.5074, 0.0001], ["Si", 0.6688, 0.8385, 0.9994], ["Si", 0.5001, 0.0052, 0.9986], ["Si", 0.6637, 0.3358, 0.9985], ["Si", 0.8319, 0.6696, 0.999], ["Si", 0.8311, 0.1697, 0.9992], ["C", 0.1667, 0.6685, 0.0138], ["C", 0.3334, 0.0039, 0.0134], ["C", 0.1656, 0.1675, 0.0146], ["C", 0.3305, 0.5003, 0.015], ["C", 0.4992, 0.8367, 0.0129], ["C", 0.498, 0.3374, 0.0129], ["C", 0.6666, 0.6705, 0.0143], ["C", 0.8335, 0.004, 0.0138], ["C", 0.6645, 0.1697, 0.0138], ["C", 0.8303, 0.5015, 0.0134], ["C", 0.9999, 0.8348, 0.0135], ["C", 0.998, 0.335, 0.0139], ["Si", 0.1667, 0.6669, 0.0569], ["Si", 0.3335, 0.0009, 0.0567], ["Si", 0.1666, 0.1667, 0.057], ["Si", 0.3328, 0.4999, 0.0573], ["Si", 0.5001, 0.8343, 0.0565], ["Si", 0.4997, 0.3341, 0.0565], ["Si", 0.6669, 0.6674, 0.0569], ["Si", 0.8335, 0.0008, 0.0567], ["Si", 0.6662, 0.1672, 0.0566], ["Si", 0.8324, 0.4999, 0.0565], ["Si", 0.9998, 0.8335, 0.0566], ["Si", 0.9994, 0.3334, 0.0567], ["C", 0.1667, 0.5, 0.0712], ["C", 0.3333, 0.8333, 0.0712], ["C", 0.1667, 1.0, 0.0712], ["C", 0.3333, 0.3333, 0.0712], ["C", 0.5, 0.6667, 0.0712], ["C", 0.5, 0.1667, 0.0712], ["C", 0.6667, 0.5, 0.0712], ["C", 0.8333, 0.8333, 0.0712], ["C", 0.6667, 1.0, 0.0712], ["C", 0.8333, 0.3333, 0.0712], ["C", 0.0, 0.6667, 0.0712], ["C", 0.0, 0.1667, 0.0712], ["Si", 0.1667, 0.5, 0.114], ["Si", 0.3333, 0.8333, 0.114], ["Si", 0.1667, 1.0, 0.114], ["Si", 0.3333, 0.3333, 0.114], ["Si", 0.5, 0.6667, 0.114], ["Si", 0.5, 0.1667, 0.114], ["Si", 0.6667, 0.5, 0.114], ["Si", 0.8333, 0.8333, 0.114], ["Si", 0.6667, 1.0, 0.114], ["Si", 0.8333, 0.3333, 0.114], ["Si", 0.0, 0.6667, 0.114], ["Si", 0.0, 0.1667, 0.114], ["C", 0.1667, 0.6667, 0.1283], ["C", 0.3333, 0.0, 0.1283], ["C", 0.1667, 0.1667, 0.1283], ["C", 0.3333, 0.5, 0.1283], ["C", 0.5, 0.8333, 0.1283], ["C", 0.5, 0.3333, 0.1283], ["C", 0.6667, 0.6667, 0.1283], ["C", 0.8333, 0.0, 0.1283], ["C", 0.6667, 0.1667, 0.1283], ["C", 0.8333, 0.5, 0.1283], ["C", 0.0, 0.8333, 0.1283], ["C", 0.0, 0.3333, 0.1283], ["Si", 0.1667, 0.6667, 0.1711], ["Si", 0.3333, 0.0, 0.1711], ["Si", 0.1667, 0.1667, 0.1711], ["Si", 0.3333, 0.5, 0.1711], ["Si", 0.5, 0.8333, 0.1711], ["Si", 0.5, 0.3333, 0.1711], ["Si", 0.6667, 0.6667, 0.1711], ["Si", 0.8333, 0.0, 0.1711], ["Si", 0.6667, 0.1667, 0.1711], ["Si", 0.8333, 0.5, 0.1711], ["Si", 0.0, 0.8333, 0.1711], ["Si", 0.0, 0.3333, 0.1711], ["C", 1.0, 0.5, 0.1852], ["C", 0.1667, 0.8333, 0.1852], ["C", 0.0, 0.0, 0.1852], ["C", 0.1667, 0.3333, 0.1852], ["C", 0.3333, 0.6667, 0.1852], ["C", 0.3333, 0.1667, 0.1852], ["C", 0.5, 0.5, 0.1852], ["C", 0.6667, 0.8333, 0.1852], ["C", 0.5, 1.0, 0.1852], ["C", 0.6667, 0.3333, 0.1852], ["C", 0.8333, 0.6667, 0.1852], ["C", 0.8333, 0.1667, 0.1852], ["Si", 1.0, 0.5, 0.2281], ["Si", 0.1667, 0.8333, 0.2281], ["Si", 0.0, 0.0, 0.2281], ["Si", 0.1667, 0.3333, 0.2281], ["Si", 0.3333, 0.6667, 0.2281], ["Si", 0.3333, 0.1667, 0.2281], ["Si", 0.5, 0.5, 0.2281], ["Si", 0.6667, 0.8333, 0.2281], ["Si", 0.5, 1.0, 0.2281], ["Si", 0.6667, 0.3333, 0.2281], ["Si", 0.8333, 0.6667, 0.2281], ["Si", 0.8333, 0.1667, 0.2281], ["C", 0.1667, 0.6667, 0.2424], ["C", 0.3333, 0.0, 0.2424], ["C", 0.1667, 0.1667, 0.2424], ["C", 0.3333, 0.5, 0.2424], ["C", 0.5, 0.8333, 0.2424], ["C", 0.5, 0.3333, 0.2424], ["C", 0.6667, 0.6667, 0.2424], ["C", 0.8333, 0.0, 0.2424], ["C", 0.6667, 0.1667, 0.2424], ["C", 0.8333, 0.5, 0.2424], ["C", 0.0, 0.8333, 0.2424], ["C", 0.0, 0.3333, 0.2424], ["H", 0.1667, 0.6667, 0.2666], ["H", 0.3333, 0.0, 0.2666], ["H", 0.1667, 0.1667, 0.2666], ["H", 0.3333, 0.5, 0.2666], ["H", 0.5, 0.8333, 0.2666], ["H", 0.5, 0.3333, 0.2666], ["H", 0.6667, 0.6667, 0.2666], ["H", 0.8333, 0.0, 0.2666], ["H", 0.6667, 0.1667, 0.2666], ["H", 0.8333, 0.5, 0.2666], ["H", 0.0, 0.8333, 0.2666], ["H", 0.0, 0.3333, 0.2666], ["Hf", 0.7118, 0.7192, 0.9332], ["Hf", 0.8485, 0.7048, 0.7047], ["O", 0.6684, 0.346, 0.6553], ["O", 0.0197, 0.0128, 0.6589], ["Hf", 0.0976, 0.6578, 0.9317], ["O", 0.476, 0.4927, 0.6578], ["O", 0.9498, 0.4131, 0.7187], ["O", 0.8296, 0.7296, 0.7551], ["Hf", 0.4796, 0.354, 0.9322], ["Hf", 0.1953, 0.9755, 0.686], ["Hf", 0.002, 0.3526, 0.8817], ["O", 0.9109, 0.4581, 0.8481], ["Hf", 0.8255, 0.6845, 0.8009], ["B", 0.6756, 0.9889, 0.7937], ["Hf", 0.8257, 0.9276, 0.7551], ["O", 0.0054, 0.0111, 0.9628], ["N", 0.0164, 0.1109, 0.7736], ["O", 0.9873, 0.1977, 0.9067], ["Hf", 0.922, 0.0951, 0.6887], ["O", 0.8472, 0.8751, 0.8021], ["O", 0.3312, 0.5089, 0.7046], ["O", 0.966, 0.6724, 0.9015], ["N", 0.6514, 0.9535, 0.8257], ["O", 0.4936, 0.1798, 0.9128], ["B", 0.196, 0.4815, 0.7812], ["O", 0.7841, 0.1196, 0.7844], ["O", 0.1589, 0.0023, 0.9103], ["O", 0.6046, 0.6173, 0.8104], ["O", 0.3036, 0.8171, 0.9101], ["O", 0.5, 0.0209, 0.9607], ["O", 0.6493, 0.3287, 0.9609], ["O", 0.2122, 0.38, 0.7647], ["Hf", 0.658, 0.0945, 0.8575], ["O", 0.7303, 0.4745, 0.7126], ["O", 0.3687, 0.9849, 0.7022], ["N", 0.0457, 0.4487, 0.7824], ["O", 0.2132, 0.1304, 0.7165], ["N", 0.4916, 0.5266, 0.9608], ["O", 0.0202, 0.0253, 0.8496], ["Hf", 0.9799, 0.2708, 0.7506], ["O", 0.8022, 0.3429, 0.8991], ["Hf", 0.7784, 0.3323, 0.6891], ["B", 0.3188, 0.8945, 0.8495], ["B", 0.9761, 0.5254, 0.7894], ["O", 0.5039, 0.0064, 0.6581], ["O", 0.8655, 0.8987, 0.7099], ["O", 0.3947, 0.252, 0.7924], ["Hf", 0.2971, 0.3172, 0.6895], ["O", 0.1635, 0.8321, 0.655], ["O", 0.9892, 0.4838, 0.6594], ["O", 0.6194, 0.865, 0.7751], ["Hf", 0.3286, 0.9961, 0.9309], ["N", 0.1381, 0.5368, 0.9041], ["O", 0.8343, 0.179, 0.6592], ["Hf", 0.6847, 0.1831, 0.9323], ["O", 0.8356, 0.8319, 0.9001], ["O", 0.3015, 0.2526, 0.8541], ["O", 0.6202, 0.1479, 0.702], ["Hf", 0.1638, 0.8025, 0.7539], ["O", 0.8255, 0.4556, 0.7986], ["B", 0.4996, 0.0458, 0.6878], ["Hf", 0.1383, 0.4919, 0.6925], ["O", 0.8762, 0.1975, 0.8481], ["O", 0.361, 0.7852, 0.8479], ["O", 0.4689, 0.3547, 0.7169], ["N", 0.3104, 0.3229, 0.907], ["O", 0.6224, 0.6138, 0.7103], ["O", 0.8413, 0.6787, 0.6599], ["O", 0.6622, 0.8325, 0.658], ["Hf", 0.4497, 0.2396, 0.8328], ["O", 0.3176, 0.167, 0.6582], ["O", 0.1821, 0.8391, 0.9624], ["O", 0.6713, 0.2762, 0.8341], ["O", 0.6519, 0.5173, 0.9096], ["O", 0.327, 0.1696, 0.961], ["O", 0.4883, 0.6244, 0.8534], ["Hf", 0.7959, 0.5238, 0.8795], ["O", 0.0234, 0.6727, 0.7868], ["O", 0.1703, 0.3476, 0.6557], ["O", 0.3374, 0.6496, 0.9628], ["O", 0.3115, 0.5978, 0.794], ["B", 0.3662, 0.7712, 0.7325], ["O", 0.641, 0.0364, 0.8991], ["Hf", 0.9226, 0.0748, 0.8199], ["O", 0.8662, 0.6895, 0.8464], ["B", 0.427, 0.6082, 0.9485], ["O", 0.9984, 0.5124, 0.9633], ["O", 0.1619, 0.3226, 0.9637], ["O", 0.4859, 0.8006, 0.7167], ["B", 0.5607, 0.5624, 0.8398], ["O", 0.8303, 0.6778, 0.962], ["Hf", 0.0168, 0.8772, 0.8765], ["Hf", 0.1195, 0.1709, 0.9328], ["O", 0.4731, 0.6597, 0.919], ["O", 0.2231, 0.6715, 0.7226], ["B", 0.5973, 0.4725, 0.714], ["O", 0.1933, 0.9818, 0.7692], ["O", 0.5888, 0.4566, 0.8493], ["O", 0.8209, 0.0889, 0.7279], ["O", 0.4359, 0.0391, 0.8454], ["B", 0.8062, 0.3904, 0.8271], ["Hf", 0.3326, 0.6511, 0.8871], ["Hf", 0.2299, 0.1805, 0.7622], ["O", 0.6743, 0.8389, 0.9626], ["B", 0.2744, 0.3282, 0.8761], ["O", 0.2121, 0.4096, 0.8654], ["Hf", 0.5022, 0.6818, 0.6846], ["Hf", 0.4869, 0.7375, 0.8147], ["N", 0.084, 0.276, 0.708], ["O", 0.3643, 0.8421, 0.7584], ["O", 0.1851, 0.8665, 0.854], ["O", 0.325, 0.657, 0.6581], ["O", 0.0639, 0.8032, 0.7142], ["O", 0.8165, 0.1736, 0.9624]]}, "structure_after_r2scan": {"lattice_angstrom": [[9.228, 5.328, 0.0], [-9.228, 5.328, 0.0], [0.0, 0.0, 44.155]], "sites_fractional": [["Si", 0.9973, 0.4973, 0.6213], ["Si", 0.166, 0.8305, 0.6189], ["Si", 0.0045, 0.0011, 0.6212], ["Si", 0.1687, 0.3371, 0.6188], ["Si", 0.3316, 0.6646, 0.6208], ["Si", 0.3317, 0.1652, 0.6204], ["Si", 0.4962, 0.4968, 0.6207], ["Si", 0.6673, 0.8338, 0.6216], ["Si", 0.5005, 0.0006, 0.6211], ["Si", 0.6657, 0.335, 0.6194], ["Si", 0.8347, 0.6678, 0.6227], ["Si", 0.833, 0.1687, 0.6207], ["C", 0.1648, 0.6629, 0.6066], ["C", 0.3342, 0.0001, 0.6064], ["C", 0.1672, 0.1677, 0.6062], ["C", 0.3345, 0.5019, 0.6052], ["C", 0.4999, 0.8334, 0.6073], ["C", 0.4977, 0.3318, 0.6064], ["C", 0.6666, 0.6658, 0.6079], ["C", 0.8351, 0.0011, 0.608], ["C", 0.6666, 0.1669, 0.6065], ["C", 0.8342, 0.5023, 0.6069], ["C", 0.9991, 0.8333, 0.6066], ["C", 0.9989, 0.3331, 0.6062], ["Si", 0.1661, 0.6652, 0.5637], ["Si", 0.3339, 0.0004, 0.5636], ["Si", 0.1667, 0.1666, 0.5635], ["Si", 0.3339, 0.5007, 0.5632], ["Si", 0.4998, 0.833, 0.5641], ["Si", 0.4991, 0.3329, 0.5636], ["Si", 0.6667, 0.6663, 0.5644], ["Si", 0.8337, 0.0001, 0.5642], ["Si", 0.6667, 0.1664, 0.5637], ["Si", 0.834, 0.5011, 0.5639], ["Si", 0.9991, 0.8331, 0.5638], ["Si", 0.9995, 0.3334, 0.5635], ["C", 0.1667, 0.5, 0.5495], ["C", 0.3333, 0.8333, 0.5495], ["C", 0.1667, 1.0, 0.5495], ["C", 0.3333, 0.3333, 0.5495], ["C", 0.5, 0.6667, 0.5495], ["C", 0.5, 0.1667, 0.5495], ["C", 0.6667, 0.5, 0.5495], ["C", 0.8333, 0.8333, 0.5495], ["C", 0.6667, 1.0, 0.5495], ["C", 0.8333, 0.3333, 0.5495], ["C", 0.0, 0.6667, 0.5495], ["C", 0.0, 0.1667, 0.5495], ["Si", 0.1667, 0.5, 0.5066], ["Si", 0.3333, 0.8333, 0.5066], ["Si", 0.1667, 1.0, 0.5066], ["Si", 0.3333, 0.3333, 0.5066], ["Si", 0.5, 0.6667, 0.5066], ["Si", 0.5, 0.1667, 0.5066], ["Si", 0.6667, 0.5, 0.5066], ["Si", 0.8333, 0.8333, 0.5066], ["Si", 0.6667, 1.0, 0.5066], ["Si", 0.8333, 0.3333, 0.5066], ["Si", 0.0, 0.6667, 0.5066], ["Si", 0.0, 0.1667, 0.5066], ["C", 0.1667, 0.6667, 0.4923], ["C", 0.3333, 0.0, 0.4923], ["C", 0.1667, 0.1667, 0.4923], ["C", 0.3333, 0.5, 0.4923], ["C", 0.5, 0.8333, 0.4923], ["C", 0.5, 0.3333, 0.4923], ["C", 0.6667, 0.6667, 0.4923], ["C", 0.8333, 0.0, 0.4923], ["C", 0.6667, 0.1667, 0.4923], ["C", 0.8333, 0.5, 0.4923], ["C", 0.0, 0.8333, 0.4923], ["C", 0.0, 0.3333, 0.4923], ["Si", 0.1667, 0.6667, 0.4496], ["Si", 0.3333, 0.0, 0.4496], ["Si", 0.1667, 0.1667, 0.4496], ["Si", 0.3333, 0.5, 0.4496], ["Si", 0.5, 0.8333, 0.4496], ["Si", 0.5, 0.3333, 0.4496], ["Si", 0.6667, 0.6667, 0.4496], ["Si", 0.8333, 0.0, 0.4496], ["Si", 0.6667, 0.1667, 0.4496], ["Si", 0.8333, 0.5, 0.4496], ["Si", 0.0, 0.8333, 0.4496], ["Si", 0.0, 0.3333, 0.4496], ["C", 1.0, 0.5, 0.4354], ["C", 0.1667, 0.8333, 0.4354], ["C", 0.0, 0.0, 0.4354], ["C", 0.1667, 0.3333, 0.4354], ["C", 0.3333, 0.6667, 0.4354], ["C", 0.3333, 0.1667, 0.4354], ["C", 0.5, 0.5, 0.4354], ["C", 0.6667, 0.8333, 0.4354], ["C", 0.5, 1.0, 0.4354], ["C", 0.6667, 0.3333, 0.4354], ["C", 0.8333, 0.6667, 0.4354], ["C", 0.8333, 0.1667, 0.4354], ["Si", 1.0, 0.5, 0.3925], ["Si", 0.1667, 0.8333, 0.3925], ["Si", 0.0, 0.0, 0.3925], ["Si", 0.1667, 0.3333, 0.3925], ["Si", 0.3333, 0.6667, 0.3925], ["Si", 0.3333, 0.1667, 0.3925], ["Si", 0.5, 0.5, 0.3925], ["Si", 0.6667, 0.8333, 0.3925], ["Si", 0.5, 1.0, 0.3925], ["Si", 0.6667, 0.3333, 0.3925], ["Si", 0.8333, 0.6667, 0.3925], ["Si", 0.8333, 0.1667, 0.3925], ["C", 0.1667, 0.6667, 0.3783], ["C", 0.3333, 0.0, 0.3783], ["C", 0.1667, 0.1667, 0.3783], ["C", 0.3333, 0.5, 0.3783], ["C", 0.5, 0.8333, 0.3783], ["C", 0.5, 0.3333, 0.3783], ["C", 0.6667, 0.6667, 0.3783], ["C", 0.8333, 0.0, 0.3783], ["C", 0.6667, 0.1667, 0.3783], ["C", 0.8333, 0.5, 0.3783], ["C", 0.0, 0.8333, 0.3783], ["C", 0.0, 0.3333, 0.3783], ["H", 0.1667, 0.6667, 0.354], ["H", 0.3333, 0.0, 0.354], ["H", 0.1667, 0.1667, 0.354], ["H", 0.3333, 0.5, 0.354], ["H", 0.5, 0.8333, 0.354], ["H", 0.5, 0.3333, 0.354], ["H", 0.6667, 0.6667, 0.354], ["H", 0.8333, 0.0, 0.354], ["H", 0.6667, 0.1667, 0.354], ["H", 0.8333, 0.5, 0.354], ["H", 0.0, 0.8333, 0.354], ["H", 0.0, 0.3333, 0.354], ["Si", 0.9984, 0.4983, 0.0005], ["Si", 0.1683, 0.8326, 0.0002], ["Si", 0.9999, 0.9992, 0.9998], ["Si", 0.1647, 0.3296, 0.0003], ["Si", 0.3334, 0.6618, 0.0009], ["Si", 0.3307, 0.1661, 0.9998], ["Si", 0.499, 0.5036, 0.0006], ["Si", 0.6695, 0.8348, 0.9996], ["Si", 0.5009, 0.0017, 0.9992], ["Si", 0.665, 0.3324, 0.9991], ["Si", 0.8324, 0.6666, 0.9996], ["Si", 0.8323, 0.1667, 1.0], ["C", 0.1678, 0.6659, 0.0139], ["C", 0.3339, 0.0007, 0.0135], ["C", 0.1664, 0.1647, 0.0148], ["C", 0.331, 0.4971, 0.0152], ["C", 0.4999, 0.8335, 0.013], ["C", 0.4988, 0.334, 0.0131], ["C", 0.6673, 0.6677, 0.0147], ["C", 0.834, 0.0009, 0.014], ["C", 0.6654, 0.1668, 0.0141], ["C", 0.8312, 0.4988, 0.0136], ["C", 0.001, 0.832, 0.0136], ["C", 0.9993, 0.3325, 0.0141], ["Si", 0.167, 0.6665, 0.057], ["Si", 0.3334, 0.0003, 0.0568], ["Si", 0.1667, 0.1662, 0.0571], ["Si", 0.3327, 0.4992, 0.0574], ["Si", 0.5002, 0.8337, 0.0565], ["Si", 0.4997, 0.3335, 0.0566], ["Si", 0.6669, 0.6669, 0.057], ["Si", 0.8335, 0.0001, 0.0567], ["Si", 0.6663, 0.1667, 0.0568], ["Si", 0.8324, 0.4994, 0.0567], ["Si", 0.0001, 0.833, 0.0567], ["Si", 0.9997, 0.3329, 0.0568], ["C", 0.1667, 0.5, 0.0712], ["C", 0.3333, 0.8333, 0.0712], ["C", 0.1667, 1.0, 0.0712], ["C", 0.3333, 0.3333, 0.0712], ["C", 0.5, 0.6667, 0.0712], ["C", 0.5, 0.1667, 0.0712], ["C", 0.6667, 0.5, 0.0712], ["C", 0.8333, 0.8333, 0.0712], ["C", 0.6667, 1.0, 0.0712], ["C", 0.8333, 0.3333, 0.0712], ["C", 0.0, 0.6667, 0.0712], ["C", 0.0, 0.1667, 0.0712], ["Si", 0.1667, 0.5, 0.114], ["Si", 0.3333, 0.8333, 0.114], ["Si", 0.1667, 1.0, 0.114], ["Si", 0.3333, 0.3333, 0.114], ["Si", 0.5, 0.6667, 0.114], ["Si", 0.5, 0.1667, 0.114], ["Si", 0.6667, 0.5, 0.114], ["Si", 0.8333, 0.8333, 0.114], ["Si", 0.6667, 1.0, 0.114], ["Si", 0.8333, 0.3333, 0.114], ["Si", 0.0, 0.6667, 0.114], ["Si", 0.0, 0.1667, 0.114], ["C", 0.1667, 0.6667, 0.1283], ["C", 0.3333, 0.0, 0.1283], ["C", 0.1667, 0.1667, 0.1283], ["C", 0.3333, 0.5, 0.1283], ["C", 0.5, 0.8333, 0.1283], ["C", 0.5, 0.3333, 0.1283], ["C", 0.6667, 0.6667, 0.1283], ["C", 0.8333, 0.0, 0.1283], ["C", 0.6667, 0.1667, 0.1283], ["C", 0.8333, 0.5, 0.1283], ["C", 0.0, 0.8333, 0.1283], ["C", 0.0, 0.3333, 0.1283], ["Si", 0.1667, 0.6667, 0.1711], ["Si", 0.3333, 0.0, 0.1711], ["Si", 0.1667, 0.1667, 0.1711], ["Si", 0.3333, 0.5, 0.1711], ["Si", 0.5, 0.8333, 0.1711], ["Si", 0.5, 0.3333, 0.1711], ["Si", 0.6667, 0.6667, 0.1711], ["Si", 0.8333, 0.0, 0.1711], ["Si", 0.6667, 0.1667, 0.1711], ["Si", 0.8333, 0.5, 0.1711], ["Si", 0.0, 0.8333, 0.1711], ["Si", 0.0, 0.3333, 0.1711], ["C", 1.0, 0.5, 0.1852], ["C", 0.1667, 0.8333, 0.1852], ["C", 0.0, 0.0, 0.1852], ["C", 0.1667, 0.3333, 0.1852], ["C", 0.3333, 0.6667, 0.1852], ["C", 0.3333, 0.1667, 0.1852], ["C", 0.5, 0.5, 0.1852], ["C", 0.6667, 0.8333, 0.1852], ["C", 0.5, 1.0, 0.1852], ["C", 0.6667, 0.3333, 0.1852], ["C", 0.8333, 0.6667, 0.1852], ["C", 0.8333, 0.1667, 0.1852], ["Si", 1.0, 0.5, 0.2281], ["Si", 0.1667, 0.8333, 0.2281], ["Si", 0.0, 0.0, 0.2281], ["Si", 0.1667, 0.3333, 0.2281], ["Si", 0.3333, 0.6667, 0.2281], ["Si", 0.3333, 0.1667, 0.2281], ["Si", 0.5, 0.5, 0.2281], ["Si", 0.6667, 0.8333, 0.2281], ["Si", 0.5, 1.0, 0.2281], ["Si", 0.6667, 0.3333, 0.2281], ["Si", 0.8333, 0.6667, 0.2281], ["Si", 0.8333, 0.1667, 0.2281], ["C", 0.1667, 0.6667, 0.2424], ["C", 0.3333, 0.0, 0.2424], ["C", 0.1667, 0.1667, 0.2424], ["C", 0.3333, 0.5, 0.2424], ["C", 0.5, 0.8333, 0.2424], ["C", 0.5, 0.3333, 0.2424], ["C", 0.6667, 0.6667, 0.2424], ["C", 0.8333, 0.0, 0.2424], ["C", 0.6667, 0.1667, 0.2424], ["C", 0.8333, 0.5, 0.2424], ["C", 0.0, 0.8333, 0.2424], ["C", 0.0, 0.3333, 0.2424], ["H", 0.1667, 0.6667, 0.2666], ["H", 0.3333, 0.0, 0.2666], ["H", 0.1667, 0.1667, 0.2666], ["H", 0.3333, 0.5, 0.2666], ["H", 0.5, 0.8333, 0.2666], ["H", 0.5, 0.3333, 0.2666], ["H", 0.6667, 0.6667, 0.2666], ["H", 0.8333, 0.0, 0.2666], ["H", 0.6667, 0.1667, 0.2666], ["H", 0.8333, 0.5, 0.2666], ["H", 0.0, 0.8333, 0.2666], ["H", 0.0, 0.3333, 0.2666], ["Hf", 0.7138, 0.713, 0.9334], ["Hf", 0.8523, 0.6937, 0.705], ["O", 0.6686, 0.3398, 0.6559], ["O", 0.0184, 0.0075, 0.6591], ["Hf", 0.1079, 0.6466, 0.9322], ["O", 0.4785, 0.4876, 0.6577], ["O", 0.9556, 0.4022, 0.718], ["O", 0.8347, 0.7148, 0.7559], ["Hf", 0.485, 0.3477, 0.9326], ["Hf", 0.2005, 0.9663, 0.687], ["Hf", 0.0036, 0.3342, 0.8819], ["O", 0.9086, 0.4342, 0.8489], ["Hf", 0.8327, 0.6673, 0.8016], ["B", 0.6718, 0.9463, 0.797], ["Hf", 0.8262, 0.9122, 0.7564], ["O", 0.007, 0.0045, 0.9633], ["N", 0.0247, 0.095, 0.7731], ["O", 0.9888, 0.1827, 0.9076], ["Hf", 0.9065, 0.0725, 0.6878], ["O", 0.8565, 0.8588, 0.8032], ["O", 0.3307, 0.4975, 0.7041], ["O", 0.9733, 0.6617, 0.903], ["N", 0.6413, 0.9159, 0.8284], ["O", 0.4978, 0.1722, 0.9135], ["B", 0.1966, 0.456, 0.7811], ["O", 0.7835, 0.0713, 0.7862], ["O", 0.1636, 0.9923, 0.9107], ["O", 0.6126, 0.5925, 0.8118], ["O", 0.3081, 0.803, 0.9106], ["O", 0.5015, 0.0153, 0.9614], ["O", 0.6507, 0.3222, 0.9615], ["O", 0.2177, 0.3605, 0.7633], ["Hf", 0.6606, 0.0681, 0.8577], ["O", 0.7331, 0.4641, 0.713], ["O", 0.3745, 0.9767, 0.703], ["N", 0.0468, 0.4237, 0.7823], ["O", 0.2201, 0.1223, 0.7173], ["N", 0.4937, 0.5203, 0.9613], ["O", 0.0354, 0.0127, 0.8494], ["Hf", 0.9908, 0.2553, 0.7484], ["O", 0.8125, 0.3364, 0.9014], ["Hf", 0.7826, 0.3251, 0.6885], ["B", 0.3193, 0.8682, 0.8505], ["B", 0.9766, 0.5003, 0.7895], ["O", 0.5044, 0.002, 0.658], ["O", 0.8651, 0.8844, 0.7108], ["O", 0.3983, 0.2287, 0.7941], ["Hf", 0.2966, 0.3056, 0.6892], ["O", 0.1657, 0.828, 0.6552], ["O", 0.9895, 0.48, 0.6591], ["O", 0.6155, 0.8238, 0.7779], ["Hf", 0.3333, 0.984, 0.9305], ["N", 0.1405, 0.5179, 0.9049], ["O", 0.8348, 0.1753, 0.659], ["Hf", 0.6885, 0.1755, 0.9331], ["O", 0.8414, 0.8218, 0.9], ["O", 0.3116, 0.2409, 0.8548], ["O", 0.627, 0.1389, 0.702], ["Hf", 0.1639, 0.7803, 0.7541], ["O", 0.8275, 0.4307, 0.7992], ["B", 0.5042, 0.039, 0.6879], ["Hf", 0.1401, 0.4807, 0.6907], ["O", 0.8785, 0.1724, 0.8483], ["O", 0.357, 0.7563, 0.8487], ["O", 0.4713, 0.3459, 0.7164], ["N", 0.3152, 0.3152, 0.9072], ["O", 0.6254, 0.6043, 0.7101], ["O", 0.8432, 0.6741, 0.6601], ["O", 0.6668, 0.834, 0.659], ["Hf", 0.4542, 0.2149, 0.8342], ["O", 0.3171, 0.158, 0.6583], ["O", 0.1865, 0.8328, 0.9625], ["O", 0.6726, 0.2461, 0.8338], ["O", 0.6584, 0.5101, 0.9103], ["O", 0.3281, 0.1646, 0.9612], ["O", 0.4925, 0.5931, 0.8548], ["Hf", 0.804, 0.5114, 0.8811], ["O", 0.0246, 0.6477, 0.7867], ["O", 0.1763, 0.3494, 0.6555], ["O", 0.3384, 0.6433, 0.963], ["O", 0.3084, 0.5647, 0.796], ["B", 0.3694, 0.7544, 0.7332], ["O", 0.6456, 0.0267, 0.9003], ["Hf", 0.9386, 0.0615, 0.8193], ["O", 0.8732, 0.6741, 0.8471], ["B", 0.429, 0.601, 0.9491], ["O", 0.0006, 0.5072, 0.9639], ["O", 0.164, 0.3157, 0.9638], ["O", 0.491, 0.7857, 0.718], ["B", 0.5677, 0.5353, 0.8409], ["O", 0.8284, 0.6717, 0.9626], ["Hf", 0.0228, 0.8633, 0.8773], ["Hf", 0.1251, 0.1618, 0.9336], ["O", 0.476, 0.6513, 0.9196], ["O", 0.2274, 0.6597, 0.722], ["B", 0.6004, 0.4632, 0.7135], ["O", 0.1956, 0.9601, 0.7697], ["O", 0.5989, 0.4316, 0.8505], ["O", 0.8226, 0.0755, 0.729], ["O", 0.4365, 0.0132, 0.847], ["B", 0.8057, 0.365, 0.8276], ["Hf", 0.3325, 0.6249, 0.887], ["Hf", 0.2388, 0.1611, 0.7626], ["O", 0.6749, 0.8317, 0.9628], ["B", 0.2797, 0.315, 0.8762], ["O", 0.2124, 0.3921, 0.8649], ["Hf", 0.504, 0.6712, 0.6842], ["Hf", 0.4857, 0.7033, 0.816], ["N", 0.0792, 0.2553, 0.7057], ["O", 0.3631, 0.8169, 0.7601], ["O", 0.1864, 0.8431, 0.8551], ["O", 0.3289, 0.6536, 0.6583], ["O", 0.0674, 0.7919, 0.7145], ["O", 0.8195, 0.1689, 0.9632]]}, "definitions": "The barrier for holes is the channel's valence edge less the insulator's, and that for electrons is the insulator's conduction edge less the channel's. By our own rule, the glass's valence edge passes over one filled level for every 20 anions, which in oxides usually puts it 0.2 to 0.7 eV under the highest, and with nitrogen can put it further. Its conduction edge passes over up to as many empty levels that are spread over fewer than ten atoms.", "run_times": ["r²SCAN and HSE06 on the channel's crystal (8 atoms): 8 s on 16 vCPUs (Intel Xeon).", "melt, quench and vibrations of the glass with PET-MAD, 6 runs (110 atoms): 1,158 to 2,225 s each on 4 vCPUs (AMD EPYC, Intel Xeon).", "r²SCAN relaxation of the glass in the DFT code, 6 runs (110 atoms): 190 to 702 s each on 16 vCPUs (AMD EPYC, Intel Xeon).", "levels of the glass in the DFT code, once with HSE06 and twice with dielectric-dependent PBE0, 6 runs (110 atoms): 440 to 835 s each on 16 vCPUs (AMD EPYC, Intel Xeon).", "melt and quench of the insulator on the channel with PET-MAD, 10 runs (282 atoms): 1,174 to 3,328 s each on 16 vCPUs (AMD EPYC).", "r²SCAN relaxation of the stack in the DFT code, 10 runs (378 atoms): 289 to 834 s each on 16 vCPUs (AMD EPYC, Intel Xeon)."]}